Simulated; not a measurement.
{"series": "infrared bands: on several surfaces: Hf(MeCp)₂Me(OMe) binds at X–H and loses Me as CH₄", "what_changes": "the surface", "about": "These values are gathered from the members' own records, and the series may have further members that aren't given here. A pair of members is compared in the methods that have both. The methods disagree on it if two put it in opposite orders, each by more than any stated margin, and it's otherwise too close to tell if one is within that margin. Signs are counted likewise. A percentage is null where the mean size is within the margin. Agreement between methods doesn't show that they're right.", "quantities": [{"quantity": "the harmonic wavenumber of the mean C–H stretch of CH on two C and M, after the step, in cm⁻¹", "methods_and_checks": [{"for": ["Si(100)-(2×1), with one H on each dimer atom"], "about": "Plane-wave PAW DFT on slabs in VASP 6.6.1, with each method's force constants at its own minimum, for the atoms around the named group alone. In the quantity's name, M stands for an added group's central atom, A for one of the face's own atoms other than C, N, O or a chalcogen, and Hal for a halogen. A mean is over r²SCAN+rVV10's modes of that motion, by our code's assignment, whatever their phase or intensity, so neither it nor a highest mode need be where a member's band peaks. The other methods' modes are matched to those. Anharmonicity, which these values lack, lowers a stretch of H by about 4%, or more if it's hydrogen-bonded. Against 31 measured bands of groups on semiconductors, r²SCAN+rVV10's wavenumbers (with anharmonicity for stretches of H, and otherwise harmonic) are a median 0.6% off, or 12 cm⁻¹, with 12 too high. 30 are within 6%, and the worst is 7% off. Of 23 differences of 20 cm⁻¹ or more between like bands, 23 have the right sign, and their median error is 30%. That passed our marks, which were a median of 2.5%, nine in ten within 6%, four signs in five, and differences to 50%."}, {"for": ["hydroxylated α-Al₂O₃(0001), with 15.3 bridging OH per nm²", "α-cristobalite SiO₂(101) with 4.9 single silanols per nm²", "β-Si₃N₄(0001) with 6.0 NH₂ and 6.0 NH per nm²"], "about": "Plane-wave PAW DFT on slabs in VASP 6.6.1, with each method's force constants at its own minimum, for the atoms around the named group alone. In the quantity's name, M stands for an added group's central atom, A for one of the face's own atoms other than C, N, O or a chalcogen, and Hal for a halogen. A mean is over r²SCAN+rVV10's modes of that motion, by our code's assignment, whatever their phase or intensity, so neither it nor a highest mode need be where a member's band peaks. The other methods' modes are matched to those. Anharmonicity, which these values lack, lowers a stretch of H by about 4%, or more if it's hydrogen-bonded. Against 27 measured bands of groups on oxides and nitrides, mostly as powders or films, r²SCAN+rVV10's wavenumbers (with anharmonicity for stretches of H, and otherwise harmonic) are a median 1.5% off, or 27 cm⁻¹, with 11 too high. 25 are within 6%, and the worst is 9% off. Of 24 differences of 20 cm⁻¹ or more between like bands, 19 have the right sign, and their median error is 60%. 2 more measured bands couldn't be matched with a calculated one. 1 hadn't finished, and couldn't turn the verdict. That missed our marks, which were a median of 2.5%, nine in ten within 6%, four signs in five, and differences to 50%."}], "members": [{"member": "Si(100)-(2×1), with one H on each dimer atom", "note": "Here it's the mean C–H stretch of CH on two C and Hf.", "r²SCAN+rVV10": 3211.0, "rev-vdW-DF2": 3125.0, "PBEsol": 3129.0}, {"member": "hydroxylated α-Al₂O₃(0001), with 15.3 bridging OH per nm²", "note": "Here it's the mean C–H stretch of CH on two C and Hf.", "r²SCAN+rVV10": 3199.0, "rev-vdW-DF2": 3115.0, "PBEsol": 3110.0}, {"member": "α-cristobalite SiO₂(101) with 4.9 single silanols per nm²", "note": "Here it's the mean C–H stretch of CH on two C and Hf.", "r²SCAN+rVV10": 3220.0, "rev-vdW-DF2": 3139.0, "PBEsol": 3139.0}, {"member": "β-Si₃N₄(0001) with 6.0 NH₂ and 6.0 NH per nm²", "note": "Here it's the mean C–H stretch of CH on two C and Hf.", "r²SCAN+rVV10": 3212.0, "rev-vdW-DF2": 3131.0, "PBEsol": 3137.0}], "agreement": {"margin": 10.0, "all methods": {"on_each_member's_sign": {"agree": 4, "disagree": 0}, "on_each_pair's_order": {"agree": 2, "disagree": 0, "too_close_to_tell": 4}}, "rev-vdW-DF2 against r²SCAN+rVV10": {"on_each_member's_sign": {"agree": 4, "disagree": 0}, "on_each_pair's_order": {"agree": 2, "disagree": 0, "too_close_to_tell": 4}, "mean_difference": -83.0, "mean_absolute_difference_as_percent_of_the_mean_size": 2.6, "mean_absolute_difference_in_changes_between_members_as_percent_of_their_mean_size": 28.1}, "PBEsol against r²SCAN+rVV10": {"on_each_member's_sign": {"agree": 4, "disagree": 0}, "on_each_pair's_order": {"agree": 3, "disagree": 0, "too_close_to_tell": 3}, "mean_difference": -81.8, "mean_absolute_difference_as_percent_of_the_mean_size": 2.5, "mean_absolute_difference_in_changes_between_members_as_percent_of_their_mean_size": 67.2}}}, {"quantity": "the harmonic wavenumber of the mean C–H stretch of CH₃ on C, after the step, in cm⁻¹", "methods_and_checks": [{"for": ["Si(100)-(2×1), with one H on each dimer atom"], "about": "Plane-wave PAW DFT on slabs in VASP 6.6.1, with each method's force constants at its own minimum, for the atoms around the named group alone. In the quantity's name, M stands for an added group's central atom, A for one of the face's own atoms other than C, N, O or a chalcogen, and Hal for a halogen. A mean is over r²SCAN+rVV10's modes of that motion, by our code's assignment, whatever their phase or intensity, so neither it nor a highest mode need be where a member's band peaks. The other methods' modes are matched to those. Anharmonicity, which these values lack, lowers a stretch of H by about 4%, or more if it's hydrogen-bonded. Against 31 measured bands of groups on semiconductors, r²SCAN+rVV10's wavenumbers (with anharmonicity for stretches of H, and otherwise harmonic) are a median 0.6% off, or 12 cm⁻¹, with 12 too high. 30 are within 6%, and the worst is 7% off. Of 23 differences of 20 cm⁻¹ or more between like bands, 23 have the right sign, and their median error is 30%. That passed our marks, which were a median of 2.5%, nine in ten within 6%, four signs in five, and differences to 50%."}, {"for": ["hydroxylated α-Al₂O₃(0001), with 15.3 bridging OH per nm²", "α-cristobalite SiO₂(101) with 4.9 single silanols per nm²", "β-Si₃N₄(0001) with 6.0 NH₂ and 6.0 NH per nm²"], "about": "Plane-wave PAW DFT on slabs in VASP 6.6.1, with each method's force constants at its own minimum, for the atoms around the named group alone. In the quantity's name, M stands for an added group's central atom, A for one of the face's own atoms other than C, N, O or a chalcogen, and Hal for a halogen. A mean is over r²SCAN+rVV10's modes of that motion, by our code's assignment, whatever their phase or intensity, so neither it nor a highest mode need be where a member's band peaks. The other methods' modes are matched to those. Anharmonicity, which these values lack, lowers a stretch of H by about 4%, or more if it's hydrogen-bonded. Against 27 measured bands of groups on oxides and nitrides, mostly as powders or films, r²SCAN+rVV10's wavenumbers (with anharmonicity for stretches of H, and otherwise harmonic) are a median 1.5% off, or 27 cm⁻¹, with 11 too high. 25 are within 6%, and the worst is 9% off. Of 24 differences of 20 cm⁻¹ or more between like bands, 19 have the right sign, and their median error is 60%. 2 more measured bands couldn't be matched with a calculated one. 1 hadn't finished, and couldn't turn the verdict. That missed our marks, which were a median of 2.5%, nine in ten within 6%, four signs in five, and differences to 50%."}], "members": [{"member": "Si(100)-(2×1), with one H on each dimer atom", "r²SCAN+rVV10": 3067.0, "rev-vdW-DF2": 2981.0, "PBEsol": 2998.0}, {"member": "hydroxylated α-Al₂O₃(0001), with 15.3 bridging OH per nm²", "r²SCAN+rVV10": 3046.0, "rev-vdW-DF2": 2962.0, "PBEsol": 2981.0}, {"member": "α-cristobalite SiO₂(101) with 4.9 single silanols per nm²", "r²SCAN+rVV10": 3080.0, "rev-vdW-DF2": 2997.0, "PBEsol": 3008.0}, {"member": "β-Si₃N₄(0001) with 6.0 NH₂ and 6.0 NH per nm²", "r²SCAN+rVV10": 3062.0, "rev-vdW-DF2": 2979.0, "PBEsol": 2994.0}], "agreement": {"margin": 10.0, "all methods": {"on_each_member's_sign": {"agree": 4, "disagree": 0}, "on_each_pair's_order": {"agree": 4, "disagree": 0, "too_close_to_tell": 2}}, "rev-vdW-DF2 against r²SCAN+rVV10": {"on_each_member's_sign": {"agree": 4, "disagree": 0}, "on_each_pair's_order": {"agree": 5, "disagree": 0, "too_close_to_tell": 1}, "mean_difference": -84.0, "mean_absolute_difference_as_percent_of_the_mean_size": 2.7, "mean_absolute_difference_in_changes_between_members_as_percent_of_their_mean_size": 9.3}, "PBEsol against r²SCAN+rVV10": {"on_each_member's_sign": {"agree": 4, "disagree": 0}, "on_each_pair's_order": {"agree": 4, "disagree": 0, "too_close_to_tell": 2}, "mean_difference": -68.5, "mean_absolute_difference_as_percent_of_the_mean_size": 2.2, "mean_absolute_difference_in_changes_between_members_as_percent_of_their_mean_size": 20.6}}}, {"quantity": "the harmonic wavenumber of the mean C–H stretch of CH₃ on O, after the step, in cm⁻¹", "methods_and_checks": [{"for": ["Si(100)-(2×1), with one H on each dimer atom"], "about": "Plane-wave PAW DFT on slabs in VASP 6.6.1, with each method's force constants at its own minimum, for the atoms around the named group alone. In the quantity's name, M stands for an added group's central atom, A for one of the face's own atoms other than C, N, O or a chalcogen, and Hal for a halogen. A mean is over r²SCAN+rVV10's modes of that motion, by our code's assignment, whatever their phase or intensity, so neither it nor a highest mode need be where a member's band peaks. The other methods' modes are matched to those. Anharmonicity, which these values lack, lowers a stretch of H by about 4%, or more if it's hydrogen-bonded. Against 31 measured bands of groups on semiconductors, r²SCAN+rVV10's wavenumbers (with anharmonicity for stretches of H, and otherwise harmonic) are a median 0.6% off, or 12 cm⁻¹, with 12 too high. 30 are within 6%, and the worst is 7% off. Of 23 differences of 20 cm⁻¹ or more between like bands, 23 have the right sign, and their median error is 30%. That passed our marks, which were a median of 2.5%, nine in ten within 6%, four signs in five, and differences to 50%."}, {"for": ["hydroxylated α-Al₂O₃(0001), with 15.3 bridging OH per nm²", "α-cristobalite SiO₂(101) with 4.9 single silanols per nm²", "β-Si₃N₄(0001) with 6.0 NH₂ and 6.0 NH per nm²"], "about": "Plane-wave PAW DFT on slabs in VASP 6.6.1, with each method's force constants at its own minimum, for the atoms around the named group alone. In the quantity's name, M stands for an added group's central atom, A for one of the face's own atoms other than C, N, O or a chalcogen, and Hal for a halogen. A mean is over r²SCAN+rVV10's modes of that motion, by our code's assignment, whatever their phase or intensity, so neither it nor a highest mode need be where a member's band peaks. The other methods' modes are matched to those. Anharmonicity, which these values lack, lowers a stretch of H by about 4%, or more if it's hydrogen-bonded. Against 27 measured bands of groups on oxides and nitrides, mostly as powders or films, r²SCAN+rVV10's wavenumbers (with anharmonicity for stretches of H, and otherwise harmonic) are a median 1.5% off, or 27 cm⁻¹, with 11 too high. 25 are within 6%, and the worst is 9% off. Of 24 differences of 20 cm⁻¹ or more between like bands, 19 have the right sign, and their median error is 60%. 2 more measured bands couldn't be matched with a calculated one. 1 hadn't finished, and couldn't turn the verdict. That missed our marks, which were a median of 2.5%, nine in ten within 6%, four signs in five, and differences to 50%."}], "members": [{"member": "Si(100)-(2×1), with one H on each dimer atom", "r²SCAN+rVV10": 3001.0, "rev-vdW-DF2": 2919.0, "PBEsol": 2925.0}, {"member": "hydroxylated α-Al₂O₃(0001), with 15.3 bridging OH per nm²", "r²SCAN+rVV10": 2988.0, "rev-vdW-DF2": 2901.0, "PBEsol": 2916.0}, {"member": "α-cristobalite SiO₂(101) with 4.9 single silanols per nm²", "r²SCAN+rVV10": 3031.0, "rev-vdW-DF2": 2950.0, "PBEsol": 2974.0}, {"member": "β-Si₃N₄(0001) with 6.0 NH₂ and 6.0 NH per nm²", "r²SCAN+rVV10": 2997.0, "rev-vdW-DF2": 2917.0, "PBEsol": 2917.0}], "agreement": {"margin": 10.0, "all methods": {"on_each_member's_sign": {"agree": 4, "disagree": 0}, "on_each_pair's_order": {"agree": 3, "disagree": 0, "too_close_to_tell": 3}}, "rev-vdW-DF2 against r²SCAN+rVV10": {"on_each_member's_sign": {"agree": 4, "disagree": 0}, "on_each_pair's_order": {"agree": 4, "disagree": 0, "too_close_to_tell": 2}, "mean_difference": -82.5, "mean_absolute_difference_as_percent_of_the_mean_size": 2.7, "mean_absolute_difference_in_changes_between_members_as_percent_of_their_mean_size": 16.5}, "PBEsol against r²SCAN+rVV10": {"on_each_member's_sign": {"agree": 4, "disagree": 0}, "on_each_pair's_order": {"agree": 3, "disagree": 0, "too_close_to_tell": 3}, "mean_difference": -71.2, "mean_absolute_difference_as_percent_of_the_mean_size": 2.4, "mean_absolute_difference_in_changes_between_members_as_percent_of_their_mean_size": 54.9}}}, {"quantity": "the harmonic wavenumber of the mean umbrella of CH₃ on O, after the step, in cm⁻¹", "methods_and_checks": [{"for": ["Si(100)-(2×1), with one H on each dimer atom"], "about": "Plane-wave PAW DFT on slabs in VASP 6.6.1, with each method's force constants at its own minimum, for the atoms around the named group alone. In the quantity's name, M stands for an added group's central atom, A for one of the face's own atoms other than C, N, O or a chalcogen, and Hal for a halogen. A mean is over r²SCAN+rVV10's modes of that motion, by our code's assignment, whatever their phase or intensity, so neither it nor a highest mode need be where a member's band peaks. The other methods' modes are matched to those. Anharmonicity, which these values lack, lowers a stretch of H by about 4%, or more if it's hydrogen-bonded. Against 31 measured bands of groups on semiconductors, r²SCAN+rVV10's wavenumbers (with anharmonicity for stretches of H, and otherwise harmonic) are a median 0.6% off, or 12 cm⁻¹, with 12 too high. 30 are within 6%, and the worst is 7% off. Of 23 differences of 20 cm⁻¹ or more between like bands, 23 have the right sign, and their median error is 30%. That passed our marks, which were a median of 2.5%, nine in ten within 6%, four signs in five, and differences to 50%."}, {"for": ["α-cristobalite SiO₂(101) with 4.9 single silanols per nm²"], "about": "Plane-wave PAW DFT on slabs in VASP 6.6.1, with each method's force constants at its own minimum, for the atoms around the named group alone. In the quantity's name, M stands for an added group's central atom, A for one of the face's own atoms other than C, N, O or a chalcogen, and Hal for a halogen. A mean is over r²SCAN+rVV10's modes of that motion, by our code's assignment, whatever their phase or intensity, so neither it nor a highest mode need be where a member's band peaks. The other methods' modes are matched to those. Anharmonicity, which these values lack, lowers a stretch of H by about 4%, or more if it's hydrogen-bonded. Against 27 measured bands of groups on oxides and nitrides, mostly as powders or films, r²SCAN+rVV10's wavenumbers (with anharmonicity for stretches of H, and otherwise harmonic) are a median 1.5% off, or 27 cm⁻¹, with 11 too high. 25 are within 6%, and the worst is 9% off. Of 24 differences of 20 cm⁻¹ or more between like bands, 19 have the right sign, and their median error is 60%. 2 more measured bands couldn't be matched with a calculated one. 1 hadn't finished, and couldn't turn the verdict. That missed our marks, which were a median of 2.5%, nine in ten within 6%, four signs in five, and differences to 50%."}], "members": [{"member": "Si(100)-(2×1), with one H on each dimer atom", "r²SCAN+rVV10": 1461.0, "rev-vdW-DF2": 1420.0, "PBEsol": 1397.0}, {"member": "α-cristobalite SiO₂(101) with 4.9 single silanols per nm²", "r²SCAN+rVV10": 1469.0, "rev-vdW-DF2": 1426.0, "PBEsol": 1401.0}], "agreement": {"margin": 10.0, "all methods": {"on_each_member's_sign": {"agree": 2, "disagree": 0}, "on_each_pair's_order": {"agree": 0, "disagree": 0, "too_close_to_tell": 1}}, "rev-vdW-DF2 against r²SCAN+rVV10": {"on_each_member's_sign": {"agree": 2, "disagree": 0}, "on_each_pair's_order": {"agree": 0, "disagree": 0, "too_close_to_tell": 1}, "mean_difference": -42.0, "mean_absolute_difference_as_percent_of_the_mean_size": 2.9, "mean_absolute_difference_in_changes_between_members_as_percent_of_their_mean_size": null}, "PBEsol against r²SCAN+rVV10": {"on_each_member's_sign": {"agree": 2, "disagree": 0}, "on_each_pair's_order": {"agree": 0, "disagree": 0, "too_close_to_tell": 1}, "mean_difference": -66.0, "mean_absolute_difference_as_percent_of_the_mean_size": 4.5, "mean_absolute_difference_in_changes_between_members_as_percent_of_their_mean_size": null}}}, {"quantity": "the harmonic wavenumber of the mean umbrella of CH₃ on C, after the step, in cm⁻¹", "methods_and_checks": [{"for": ["Si(100)-(2×1), with one H on each dimer atom"], "about": "Plane-wave PAW DFT on slabs in VASP 6.6.1, with each method's force constants at its own minimum, for the atoms around the named group alone. In the quantity's name, M stands for an added group's central atom, A for one of the face's own atoms other than C, N, O or a chalcogen, and Hal for a halogen. A mean is over r²SCAN+rVV10's modes of that motion, by our code's assignment, whatever their phase or intensity, so neither it nor a highest mode need be where a member's band peaks. The other methods' modes are matched to those. Anharmonicity, which these values lack, lowers a stretch of H by about 4%, or more if it's hydrogen-bonded. Against 31 measured bands of groups on semiconductors, r²SCAN+rVV10's wavenumbers (with anharmonicity for stretches of H, and otherwise harmonic) are a median 0.6% off, or 12 cm⁻¹, with 12 too high. 30 are within 6%, and the worst is 7% off. Of 23 differences of 20 cm⁻¹ or more between like bands, 23 have the right sign, and their median error is 30%. That passed our marks, which were a median of 2.5%, nine in ten within 6%, four signs in five, and differences to 50%."}, {"for": ["hydroxylated α-Al₂O₃(0001), with 15.3 bridging OH per nm²", "α-cristobalite SiO₂(101) with 4.9 single silanols per nm²", "β-Si₃N₄(0001) with 6.0 NH₂ and 6.0 NH per nm²"], "about": "Plane-wave PAW DFT on slabs in VASP 6.6.1, with each method's force constants at its own minimum, for the atoms around the named group alone. In the quantity's name, M stands for an added group's central atom, A for one of the face's own atoms other than C, N, O or a chalcogen, and Hal for a halogen. A mean is over r²SCAN+rVV10's modes of that motion, by our code's assignment, whatever their phase or intensity, so neither it nor a highest mode need be where a member's band peaks. The other methods' modes are matched to those. Anharmonicity, which these values lack, lowers a stretch of H by about 4%, or more if it's hydrogen-bonded. Against 27 measured bands of groups on oxides and nitrides, mostly as powders or films, r²SCAN+rVV10's wavenumbers (with anharmonicity for stretches of H, and otherwise harmonic) are a median 1.5% off, or 27 cm⁻¹, with 11 too high. 25 are within 6%, and the worst is 9% off. Of 24 differences of 20 cm⁻¹ or more between like bands, 19 have the right sign, and their median error is 60%. 2 more measured bands couldn't be matched with a calculated one. 1 hadn't finished, and couldn't turn the verdict. That missed our marks, which were a median of 2.5%, nine in ten within 6%, four signs in five, and differences to 50%."}], "members": [{"member": "Si(100)-(2×1), with one H on each dimer atom", "r²SCAN+rVV10": 1394.0, "rev-vdW-DF2": 1362.0, "PBEsol": 1338.0}, {"member": "hydroxylated α-Al₂O₃(0001), with 15.3 bridging OH per nm²", "r²SCAN+rVV10": 1386.0, "rev-vdW-DF2": 1353.0, "PBEsol": 1335.0}, {"member": "α-cristobalite SiO₂(101) with 4.9 single silanols per nm²", "r²SCAN+rVV10": 1402.0, "rev-vdW-DF2": 1368.0, "PBEsol": 1347.0}, {"member": "β-Si₃N₄(0001) with 6.0 NH₂ and 6.0 NH per nm²", "r²SCAN+rVV10": 1395.0, "rev-vdW-DF2": 1361.0, "PBEsol": 1337.0}], "agreement": {"margin": 10.0, "all methods": {"on_each_member's_sign": {"agree": 4, "disagree": 0}, "on_each_pair's_order": {"agree": 1, "disagree": 0, "too_close_to_tell": 5}}, "rev-vdW-DF2 against r²SCAN+rVV10": {"on_each_member's_sign": {"agree": 4, "disagree": 0}, "on_each_pair's_order": {"agree": 1, "disagree": 0, "too_close_to_tell": 5}, "mean_difference": -33.2, "mean_absolute_difference_as_percent_of_the_mean_size": 2.4, "mean_absolute_difference_in_changes_between_members_as_percent_of_their_mean_size": null}, "PBEsol against r²SCAN+rVV10": {"on_each_member's_sign": {"agree": 4, "disagree": 0}, "on_each_pair's_order": {"agree": 1, "disagree": 0, "too_close_to_tell": 5}, "mean_difference": -55.0, "mean_absolute_difference_as_percent_of_the_mean_size": 3.9, "mean_absolute_difference_in_changes_between_members_as_percent_of_their_mean_size": null}}}, {"quantity": "the harmonic wavenumber of the highest heavy-atom stretch of CH₃ on O, after the step, in cm⁻¹", "methods_and_checks": ["Plane-wave PAW DFT on slabs in VASP 6.6.1, with each method's force constants at its own minimum, for the atoms around the named group alone. In the quantity's name, M stands for an added group's central atom, A for one of the face's own atoms other than C, N, O or a chalcogen, and Hal for a halogen. A mean is over r²SCAN+rVV10's modes of that motion, by our code's assignment, whatever their phase or intensity, so neither it nor a highest mode need be where a member's band peaks. The other methods' modes are matched to those. Anharmonicity, which these values lack, lowers a stretch of H by about 4%, or more if it's hydrogen-bonded. Against 27 measured bands of groups on oxides and nitrides, mostly as powders or films, r²SCAN+rVV10's wavenumbers (with anharmonicity for stretches of H, and otherwise harmonic) are a median 1.5% off, or 27 cm⁻¹, with 11 too high. 25 are within 6%, and the worst is 9% off. Of 24 differences of 20 cm⁻¹ or more between like bands, 19 have the right sign, and their median error is 60%. 2 more measured bands couldn't be matched with a calculated one. 1 hadn't finished, and couldn't turn the verdict. That missed our marks, which were a median of 2.5%, nine in ten within 6%, four signs in five, and differences to 50%."], "members": [{"member": "hydroxylated α-Al₂O₃(0001), with 15.3 bridging OH per nm²", "r²SCAN+rVV10": 1127.0, "rev-vdW-DF2": 1100.0, "PBEsol": 1119.0}, {"member": "β-Si₃N₄(0001) with 6.0 NH₂ and 6.0 NH per nm²", "r²SCAN+rVV10": 1141.0, "rev-vdW-DF2": 1111.0, "PBEsol": 1153.0}], "agreement": {"margin": 10.0, "all methods": {"on_each_member's_sign": {"agree": 2, "disagree": 0}, "on_each_pair's_order": {"agree": 1, "disagree": 0}}, "rev-vdW-DF2 against r²SCAN+rVV10": {"on_each_member's_sign": {"agree": 2, "disagree": 0}, "on_each_pair's_order": {"agree": 1, "disagree": 0}, "mean_difference": -28.5, "mean_absolute_difference_as_percent_of_the_mean_size": 2.5, "mean_absolute_difference_in_changes_between_members_as_percent_of_their_mean_size": 21.4}, "PBEsol against r²SCAN+rVV10": {"on_each_member's_sign": {"agree": 2, "disagree": 0}, "on_each_pair's_order": {"agree": 1, "disagree": 0}, "mean_difference": 2.0, "mean_absolute_difference_as_percent_of_the_mean_size": 0.9, "mean_absolute_difference_in_changes_between_members_as_percent_of_their_mean_size": 142.9}}}]}